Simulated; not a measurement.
{"formula": "Ba6Pt3Ag", "space_group": "P2_1/m", "property": "plasma frequency and Fermi velocity", "method": {"name": "r²SCAN", "program": "The DFT code and BoltzTraP2 26.3.1", "known_error": "In our tests on 28 metals, its plasma frequencies missed the measured ones by 13% in the median and were mostly too high, most of all in the magnets Fe and FeSn, at 1.7 and 2.6 times the measured."}, "notes": ["BoltzTraP2 interpolated the bands from 4205 irreducible k-points. The sums over the Fermi surface are at 300 K, without spin–orbit coupling. The plasma frequency is Drude's, unscreened. All electrons are taken to have one mean free path λ, which isn't calculated. Correlations that make electrons heavier are left out."], "structure": {"cell": {"a": 13.106, "b": 4.647, "c": 13.308, "beta": 108.87}, "sites": [["Ba", "2e", 0.038, 0.25, 0.3961], ["Ba", "2e", 0.1062, 0.25, 0.9436], ["Ba", "2e", 0.3723, 0.25, 0.5391], ["Ba", "2e", 0.5744, 0.25, 0.9109], ["Ba", "2e", 0.7189, 0.25, 0.2409], ["Ba", "2e", 0.7834, 0.25, 0.7376], ["Pt", "2e", 0.0527, 0.25, 0.166], ["Pt", "2e", 0.342, 0.25, 0.9214], ["Pt", "2e", 0.805, 0.25, 0.5011], ["Ag", "2e", 0.445, 0.25, 0.3009]], "relaxed_in": "r²SCAN", "starting_structure": "a calculated one from the Alexandria database"}, "values": {"plasma_frequency_eV": 1.62, "rms_fermi_velocity_1e5_m_per_s": 2.41, "resistivity_times_mean_free_path_1e-16_ohm_m2": 48.8, "lowest_plasma_frequency_eV": 1.34, "highest_plasma_frequency_eV": 1.86, "resistivity_times_mean_free_path_along_best_axis_1e-16_ohm_m2": 39.9, "resistivity_times_mean_free_path_along_worst_axis_1e-16_ohm_m2": 67.3}, "ground_state": {"method": "r²SCAN", "program": "dft", "energy_above_hull_meV_per_atom": 31, "magnetic_order": "none"}, "notes_on_the_results": {"notes": ["The plasma frequency is 1.86 eV at 14° from [10−1], 1.63 at 15° from [101] and 1.34 along b, with a root mean square of 1.62. On their own k-mesh, these sums have 0.66 states per eV and atom at the Fermi level.", "The resistivity times λ is 39.9 × 10⁻¹⁶ Ω m² at 11° from [10−1], 46.4 at 12° from [101] and 67.3 along b, with a harmonic mean of 48.8."]}, "run_times": {"this_property": ["r²SCAN single point with band energies, 18 runs (20 atoms, 60 k-points): from 19 s (bands at 30 k-points) to 3.6 min (bands at 701 k-points) on 16 vCPUs, summing to 30 min.", "BoltzTraP2, band interpolation and Boltzmann transport, 5 runs (20 atoms, 9 bands): from 3 s (30 irreducible k-points) to 14 s (1,534 irreducible k-points) on 4 vCPUs (AMD EPYC), summing to 27 s.", "BoltzTraP2, band interpolation and Boltzmann transport (20 atoms, 9 bands, 4,205 irreducible k-points): 42 s on 32 vCPUs (AMD EPYC).", "Together these used 8.4 vCPU-hours."]}}